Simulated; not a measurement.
{"formula": "Zr2TaAlB8", "space_group": "P6/mmm", "property": "relaxed structure and formation energy", "method": {"name": "r²SCAN", "program": "dft", "known_error": "On alloys and other crystals with few anions or none in our tests, it missed measured formation enthalpies by 0.05 eV per atom and volumes by 1.5% on average. Its competing phases and elements may have used any of our builds. Put on one zero, their energies agreed within 0.13 meV per atom in nine of ten, but about one magnetic run in fifty ended in another state."}, "notes": ["A learned potential took the relaxation's first steps, and DFT finished it. No distortion of lower symmetry was looked for, except any that an order of spins or orbitals brings, so the crystal may be unstable against one.", "The values with spin–orbit coupling rest on a further run, with no atom moved. All the others leave it out.", "The hull is built from a list of measured and predicted phases of these elements, in the same method. Most of those were relaxed by a learned potential and then loosely by DFT, which in a few left the potential's cell as it was.", "In our tests the cohesive energies of 22 transition metals missed by 0.4 eV per atom on average, and a compound carries its elements' errors in proportion.", "The states at the Fermi level are averaged over about 0.1 eV.", "A label such as B1 counts that element's sites, in the structure's order.", "Our list of phases has no other structure of this formula, so none was compared."], "values": {"formation_energy_eV_per_atom": -0.694, "energy_above_hull_meV_per_atom": 52, "cohesive_energy_eV_per_atom": 6.73, "band_gap_eV": 0.0, "states_at_fermi_level_per_eV_per_atom": 0.19, "unenhanced_sommerfeld_coefficient_mJ_per_K2_per_mol_of_atoms": 0.46, "density_g_per_cm3": 6.92, "volume_Å3_per_atom": 9.54, "magnetic_order": "none", "formation_energy_with_spin_orbit_eV_per_atom": -0.693, "band_gap_with_spin_orbit_eV": 0.0, "states_at_fermi_level_with_spin_orbit_per_eV_per_atom": 0.18, "dimensions_of_bonding": 3, "is_polar": false, "nearest_neighbours_Å": {"B–B": 1.79, "Al–B": 2.4, "Ta–B": 2.43, "Zr–B": 2.51}, "neighbours": {"Zr": "12 B (6 at 2.51 and 6 at 2.60 Å), 6 Zr at 3.10 Å and 1 Ta at 3.41 Å", "Ta": "12 B at 2.43 Å, 6 Ta at 3.10 Å and 2 Zr at 3.41 Å", "Al": "12 B at 2.40 Å", "B1": "3 B at 1.79 Å, 3 Ta at 2.43 Å and 3 Zr at 2.51 Å", "B2": "3 B at 1.79 Å, 3 Al at 2.40 Å and 3 Zr at 2.60 Å"}, "shortest_distances_of_other_pairs_Å": {"Al–Al": 3.1, "Zr–Al": 3.48}, "lowest_mixture_of_other_formulas": [{"formula": "ZrB2", "space_group": "P6/mmm", "share_of_atoms": 0.5, "formation_energy_eV_per_atom": -1.063, "structure_is_from": "the Materials Project"}, {"formula": "Ta5B12", "space_group": "R-3m", "share_of_atoms": 0.283, "formation_energy_eV_per_atom": -0.711, "structure_is_from": "our own calculations"}, {"formula": "Al23B50", "space_group": "P-1", "share_of_atoms": 0.195, "formation_energy_eV_per_atom": -0.065, "structure_is_from": "the Materials Project"}, {"formula": "Al", "share_of_atoms": 0.022}], "energy_above_that_mixture_meV_per_atom": 52}, "structure": {"cell": {"a": 3.096, "c": 13.783}, "sites": [["Zr", "2e", 0, 0, 0.2473], ["Ta", "1a", 0, 0, 0], ["Al", "1b", 0, 0, 0.5], ["B", "4h", "1/3", "2/3", 0.1196], ["B", "4h", "1/3", "2/3", 0.3838]], "relaxed_in": "r²SCAN", "before_relaxation": {"source": "a calculated one, made by putting other elements into a structure from the Materials Project or the Crystallography Open Database and relaxing it with the learned potential PET-OMat", "space_group": "P6/mmm", "cell": {"a": 3.104, "c": 13.723}, "sites": [["Zr", "2e", 0, 0, 0.2502], ["Ta", "1a", 0, 0, 0], ["Al", "1b", 0, 0, 0.5], ["B", "4h", "1/3", "2/3", 0.1209], ["B", "4h", "1/3", "2/3", 0.3838]]}}, "notes_on_the_results": {"notes": ["The formation energy is relative to ω-Zr (lower in r²SCAN than its usual form), bcc Ta, fcc Al and α-rhombohedral B.", "No moments survive from a start with parallel spins."]}, "run_times": {"relaxation_and_ground_state": ["r²SCAN single point, 4 runs (12 atoms): from 7 s (363 k-points, light settings) to 12 s (1,024 k-points) on 4 vCPUs (AMD EPYC), summing to 36 s.", "r²SCAN relaxation, 2 runs (12 atoms): 8 s (432 k-points, 7 steps) and 10 s (1,024 k-points, 6 steps) on 16 vCPUs (AMD EPYC).", "r²SCAN single point with band energies (12 atoms, 507 k-points, bands at 164 k-points): 6 s on 16 vCPUs (AMD EPYC).", "r²SCAN single point with density of states (12 atoms, 300 k-points, 2,400-point k-mesh for the density of states): 8 s on 16 vCPUs (AMD EPYC).", "r²SCAN+SOC single point with density of states (12 atoms, 300 k-points, 2,400-point k-mesh for the density of states): 16 s on 16 vCPUs (AMD EPYC).", "Together these used 15 vCPU-minutes."]}}